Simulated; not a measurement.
{"formula": "Ca2Pd12P7", "space_group": "P-3", "property": "relaxed structure and formation energy", "method": {"name": "r²SCAN", "program": "dft", "known_error": "On compounds other than oxides and halides in our tests, it missed measured formation enthalpies by 0.06 eV per atom and volumes by 1.6% on average. Its competing phases and elements may have used any of our builds. Put on one zero, their energies agreed within 0.13 meV per atom in nine of ten, but about one magnetic run in fifty ended in another state."}, "notes": ["A learned potential took the relaxation's first steps, and DFT finished it. No distortion of lower symmetry was looked for, except any that an order of spins or orbitals brings, so the crystal may be unstable against one.", "The hull is built from a list of measured and predicted phases of these elements, in the same method. Most of those were relaxed by a learned potential and then loosely by DFT, which in a few left the potential's cell as it was.", "In our tests the cohesive energies of 22 transition metals missed by 0.4 eV per atom on average, and a compound carries its elements' errors in proportion.", "The states at the Fermi level are averaged over about 0.1 eV.", "A label such as Pd1 counts that element's sites, in the structure's order.", "The formation energy is relative to fcc Ca, fcc Pd (ferromagnetic in r²SCAN, unlike the real metal; the moments lower that metal by about 10 meV per Pd atom) and black P (measured enthalpies usually start from red P or else from white P, which lies higher).", "Our list of phases has no other structure of this formula, so none was compared."], "structure": {"cell": {"a": 9.726, "c": 4.001}, "sites": [["Ca", "2d", "1/3", "2/3", 0.2485], ["Pd", "6g", 0.0613, 0.4394, 0.7484], ["Pd", "6g", 0.1018, 0.2493, 0.2606], ["P", "1a", 0, 0, 0], ["P", "6g", 0.1188, 0.7058, 0.7475]], "relaxed_in": "r²SCAN", "before_relaxation": {"source": "a calculated one from the Alexandria database", "space_group": "P-3", "cell": {"a": 9.8, "c": 4.01}, "sites": [["Ca", "2d", "1/3", "2/3", 0.2495], ["Pd", "6g", 0.0617, 0.4401, 0.7501], ["Pd", "6g", 0.1039, 0.251, 0.26], ["P", "1a", 0, 0, 0], ["P", "6g", 0.1185, 0.7064, 0.7479]]}}, "values": {"formation_energy_eV_per_atom": -0.691, "energy_above_hull_meV_per_atom": 25, "cohesive_energy_eV_per_atom": 4.36, "band_gap_eV": 0.0, "states_at_fermi_level_per_eV_per_atom": 0.53, "unenhanced_sommerfeld_coefficient_mJ_per_K2_per_mol_of_atoms": 1.26, "density_g_per_cm3": 7.98, "volume_Å3_per_atom": 15.61, "magnetic_order": "none", "dimensions_of_bonding": 3, "is_polar": false, "nearest_neighbours_Å": {"Pd–P": 2.35, "Ca–P": 3.05}, "neighbours": {"Ca": "6 P at 3.05 Å [CaP₆ trigonal prism]", "Pd1": "4 P at 2.36 to 2.58 Å and 5 Pd at 2.85 to 2.92 Å [PdP₄ tetrahedron, angles 102 to 113°]", "Pd2": "4 P at 2.35 to 2.70 Å and 7 Pd at 2.85 to 2.97 Å", "P1": "6 Pd at 2.35 Å [PPd₆ octahedron, angles 78 to 102°]", "P2": "7 Pd at 2.36 to 2.70 Å and 2 Ca at 3.05 Å"}, "shortest_distances_of_other_pairs_Å": {"Ca–Pd": 3.17}, "lowest_mixture_of_other_formulas": [{"formula": "CaPd4P2", "space_group": "Pnma", "share_of_atoms": 0.667, "formation_energy_eV_per_atom": -0.822, "structure_is_by_analogy": true}, {"formula": "Pd3P", "space_group": "Pnma", "share_of_atoms": 0.191, "formation_energy_eV_per_atom": -0.509, "structure_is_from": "the Materials Project"}, {"formula": "PdP2", "space_group": "C2/c", "share_of_atoms": 0.143, "formation_energy_eV_per_atom": -0.497, "structure_is_from": "the Materials Project"}], "energy_above_that_mixture_meV_per_atom": 25}, "notes_on_the_results": {"notes": ["Through its 6 P, Ca shares faces with 2 Ca, edges with 12 Pd, and corners with 18 Pd. Through its 4 P, Pd1 shares edges with 3 Ca and 5 Pd, and corners with 2 Ca and 14 Pd (Pd–P–Pd 102 to 141°). Through its 4 P, Pd2 shares edges with 1 Ca and 5 Pd, and corners with 4 Ca and 13 Pd (Pd–P–Pd 69 to 180°).", "The relaxed crystal is itself among the listed phases, one from Alexandria.", "No lower state came from starting with parallel spins."]}, "run_times": {"relaxation_and_ground_state": ["The learned potential PET-MAD, first guess at the structure, which DFT may not use (21 atoms): 11 s on 4 vCPUs (AMD EPYC).", "r²SCAN single point (21 atoms, 36 k-points, spin-polarised): 28 s on 4 vCPUs (Intel Xeon).", "r²SCAN single point, 4 runs (21 atoms): from 9 s (144 k-points, light settings) to 18 s (144 k-points, spin-polarised, light settings) on 16 vCPUs, summing to 47 s.", "r²SCAN relaxation (21 atoms, 144 k-points, 6 steps): 18 s on 16 vCPUs (Intel Xeon).", "r²SCAN single point with band energies (21 atoms, 160 k-points, bands at 128 k-points): 60 s on 16 vCPUs (Intel Xeon).", "Together these used 36 vCPU-minutes."]}}